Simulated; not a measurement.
{"formula": "HfZrNiSi2", "space_group": "C2/m", "property": "Bader charges", "method": {"name": "r²SCAN, with Bader's analysis of the density", "program": "our DFT code", "known_error": "In our tests on over 100 crystals, our DFT code's and VASP's mean charges of an element differed by 0.01 e in the median, and by about 0.3 e at most, in perchlorates, where our DFT code's match a calculation with all the electrons."}, "notes": ["Sites are numbered by element in the order of the structure's list, and are given only where an element's atoms differ by 0.05 e or more.", "A Bader charge is not an oxidation state: in a salt it's usually smaller, and in an alloy it also counts how the atoms share the space.", "Our own script averages the atoms' charges, and gives any maximum of the density on a bond between two like atoms of a non-metal or metalloid to those atoms.", "Electrons between the atoms, as in an electride, count as an atom's unless the density has a maximum there.", "The values leave out spin–orbit coupling."], "structure": {"cell": {"a": 9.775, "b": 3.865, "c": 9.424, "beta": 117.89}, "sites": [["Hf", "4i", 0.0015, 0, 0.1746], ["Zr", "4i", 0.1901, 0, 0.6029], ["Ni", "4i", 0.2797, 0, 0.1416], ["Si", "4i", 0.3564, 0, 0.9348], ["Si", "4i", 0.4838, 0, 0.6201]], "relaxed_in": "r²SCAN", "starting_structure": "a calculated one from the Open Quantum Materials Database"}, "values": {"mean_charges_e": {"Hf": 1.53, "Zr": 1.38, "Ni": -0.85, "Si": -1.03}, "charges_of_unlike_sites_e": {"Si1": -0.66, "Si2": -1.4}, "mean_basin_volumes_Å3": {"Hf": 13.9, "Zr": 14.9, "Ni": 14.1, "Si": 17.9}}, "ground_state": {"method": "r²SCAN", "program": "our DFT code", "energy_above_hull_meV_per_atom": 6, "magnetic_order": "none"}, "run_times": {"this_property": ["Our DFT code, r²SCAN single point with Bader charges (10 atoms, 540 k-points): 18 s on 16 vCPUs (AMD EPYC)."]}}